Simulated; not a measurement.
{"material": "amorphous SiO₂/largely crystalline HfO₂ with an oxide layer of 50% La and 50% Pr", "family": "dipole layers between amorphous silica and largely crystalline hafnia", "design": {"dopant": "Pr", "codopant": "La", "share": 50}, "added_cations_1e14_per_cm2": {"La": 3.63, "Pr": 3.63}, "method": "Learned potentials made this structure. NEP89 quenched the two films, and PET-MAD relaxed them, and then, with every mass set to 25 u, melted the middle of the stack at 5000 K, held it at 3200 K for 4.5 ps, cooled it to 1400 K in 9 ps and then to 100 K, and relaxed it. r²SCAN in our DFT code at 500 eV (PAW, Γ point, dipole correction) then relaxed it for up to 12 steps, towards 0.12 eV/Å. Atoms tagged 0 stayed where the potentials put them, and those tagged 2 moved as one body. The undoped stacks' and crystalline oxides' values were calculated beforehand in our DFT code, with the same PAW files. A threshold shift is the vacuum step of a blank, which is the same stack with a layer of HfO₂, less this stack's. The learned potential is poor for open 4f shells, so it melted La in place of Pr, and only the DFT relaxation tells the two apart. There Pr is trivalent, with its 4f electrons held in the core, so their levels are left out of the gap.", "check_against_measurements": "This method missed its check: for six elements, differences between mean shifts were 0.32 V off, where 0.25 was allowed and predicting no change gives 0.44. That supports a large change's direction, and not its size. The other quantities are unchecked. No measured shift was compared for Pr.", "limits": "There is no silicon channel, gate metal or fixed charge, and the layer was put at the interface by hand. The potentials have no explicit long-range electrostatics. PET-MAD's energies favour large dipoles more than r²SCAN's do, so it probably exaggerates differences between layers. The slab's free faces can set its gap. The melt's height is fixed by an assumed volume for each oxide, which the added thickness mostly repeats.", "note": "This is one small glass. Its step scatters from glass to glass by 0.6 to 1.2 V, depending on the layer, so only the mean of many is a prediction. A state's shares are as our DFT code divides it among the atoms, and another division would give other shares.", "caution": "Some of these results are doubtful; see the notes after them.", "zero_of_the_shifts": "The blank only adds HfO₂ to HfO₂, which should shift nothing, yet its vacuum step lies 0.26 ± 0.05 V from that of the stack with no layer, for an unknown cause. So the zero of these shifts is unsure by about that much, and those from the blank were mostly more negative than the measured ones.", "threshold_shift_of_all_cells_V": {"mean": -0.665, "standard_error": 0.074, "cells": 126, "mean_from_the_stack_with_no_layer": -0.4}, "r2SCAN": {"vacuum_step_hafnia_less_silica_eV": -0.947, "slab_gap_eV": 4.293, "highest_filled_state_shares": {"O": 0.93, "Si": 0.03, "Hf": 0.01, "La": 0.03, "Pr": 0.0}, "lowest_empty_state_shares": {"O": 0.42, "Si": 0.02, "Hf": 0.13, "La": 0.26, "Pr": 0.18}, "threshold_shift_V": -0.442, "largest_force_left_eV_per_angstrom": 0.103, "dopants": {"La": {"effective_coordination_number": 4.81, "oxygen_bond_angstrom": 2.405, "share_of_its_oxygens_on_Si": 0.56, "share_of_its_oxygens_on_Hf": 0.5}, "Pr": {"effective_coordination_number": 5.51, "oxygen_bond_angstrom": 2.406, "share_of_its_oxygens_on_Si": 0.7, "share_of_its_oxygens_on_Hf": 0.2}}, "Si_O_Si_bridges": 39, "oxygens_on_one_Si": 18, "O_O_bonds": 0}, "structure_from_the_learned_potentials": {"cell_angstrom": [10.5, 10.5, 29.0], "elements": "O O O Si O O Si Si O O O O O O Si O O Si Si O O O Si O O Si Si Si Si O O O Si Si O O O O O O O O O Si O Si O O O O O O Si Si Si O Si O Si O Si O O Si O Si Si O O O O O O O Hf O O O Hf O O O Hf O O O O Hf Hf Hf O Hf Hf Hf O Hf Hf O Hf O Hf Hf O O O Hf Hf O O O O O Hf O O O Hf O O O Hf Hf O Hf O Hf Hf O O O O O O O O O Hf O O O O O O O O O La O Pr Pr Pr O Pr La O O La O O La O O O O", "tags": "00101011101100111000011000001111010101111000110011001100011111110000110021212221121112122211212111211121221221111212221222212111111222112222121211111111111111111111", "positions_angstrom": [[1.993, 1.491, 8.73], [4.124, 2.274, 7.333], [3.434, 9.014, 10.101], [9.264, 4.665, 5.809], [8.662, 8.995, 9.953], [5.684, 2.677, 5.302], [4.779, 9.675, 9.429], [3.125, 3.407, 11.32], [8.045, 0.952, 9.898], [8.797, 4.752, 7.364], [8.801, 7.011, 13.797], [0.853, 5.765, 9.565], [2.145, 7.383, 7.794], [10.11, 0.345, 8.486], [8.439, 2.218, 10.817], [1.644, 9.441, 12.213], [3.435, 3.488, 9.666], [0.971, 0.713, 7.723], [4.201, 2.12, 5.728], [4.209, 0.537, 5.365], [8.827, 8.846, 5.819], [2.733, 1.985, 11.855], [8.714, 10.322, 9.021], [0.707, 1.694, 6.44], [6.186, 9.282, 5.798], [2.077, 8.446, 6.561], [9.853, 7.606, 6.129], [4.667, 9.713, 6.186], [6.07, 0.719, 11.748], [4.326, 6.642, 18.422], [7.6, 4.913, 12.409], [0.279, 3.062, 14.593], [0.854, 7.152, 8.758], [1.095, 5.756, 11.182], [7.365, 2.613, 7.433], [5.973, 8.535, 9.802], [4.688, 10.034, 7.775], [7.598, 7.204, 11.421], [5.444, 8.186, 16.347], [0.907, 8.384, 9.83], [3.531, 6.178, 15.91], [10.065, 7.369, 7.755], [2.804, 2.816, 5.155], [7.881, 3.848, 8.35], [5.192, 0.468, 10.36], [9.357, 2.754, 15.287], [1.689, 9.894, 7.165], [1.978, 3.761, 7.432], [1.82, 4.404, 11.626], [6.627, 4.721, 8.913], [3.549, 8.567, 5.885], [7.71, 10.076, 7.822], [4.782, 7.096, 15.252], [2.013, 6.547, 16.417], [2.926, 2.761, 8.3], [8.186, 3.61, 5.136], [1.425, 3.113, 6.046], [6.978, 9.831, 11.881], [8.568, 6.215, 12.427], [10.127, 6.029, 11.869], [7.311, 8.683, 10.784], [8.288, 1.857, 14.393], [9.408, 8.313, 16.322], [2.086, 8.566, 10.958], [9.304, 6.249, 5.392], [7.235, 2.443, 5.81], [7.643, 9.903, 6.211], [7.726, 0.898, 5.52], [8.637, 3.414, 9.725], [4.477, 4.071, 11.98], [0.268, 4.088, 5.476], [0.856, 7.983, 5.577], [8.263, 4.886, 23.812], [9.372, 8.407, 20.036], [1.719, 3.134, 23.436], [10.162, 10.057, 14.316], [8.261, 1.387, 23.807], [0.248, 10.135, 22.05], [9.634, 8.384, 22.337], [4.112, 1.404, 20.043], [6.585, 3.236, 18.156], [0.246, 3.136, 22.048], [5.364, 8.461, 18.408], [9.257, 10.22, 18.152], [9.377, 3.272, 18.445], [2.97, 10.141, 21.852], [4.064, 8.471, 20.161], [1.72, 10.134, 23.438], [1.72, 6.633, 23.431], [6.97, 6.634, 23.439], [4.139, 4.799, 20.206], [2.786, 3.075, 19.701], [4.386, 8.386, 22.334], [2.694, 10.142, 19.613], [3.014, 8.386, 23.804], [7.934, 10.113, 19.717], [8.095, 6.654, 19.722], [6.824, 8.333, 19.855], [6.966, 3.134, 23.436], [1.598, 8.108, 16.487], [7.902, 3.128, 19.781], [0.179, 4.808, 18.729], [0.571, 1.385, 23.864], [4.07, 10.137, 18.087], [3.014, 4.884, 23.802], [9.634, 1.384, 22.336], [0.036, 1.443, 18.488], [5.823, 8.388, 23.864], [5.496, 3.133, 22.046], [1.608, 8.214, 19.481], [9.342, 1.346, 20.176], [9.719, 1.684, 16.497], [5.449, 1.44, 18.214], [2.972, 6.636, 21.848], [1.343, 3.126, 18.01], [5.498, 6.636, 22.049], [4.381, 1.384, 22.336], [0.573, 4.887, 23.862], [9.359, 4.97, 20.275], [8.222, 10.135, 21.853], [6.969, 10.135, 23.436], [9.632, 4.885, 22.337], [8.264, 8.384, 23.81], [5.459, 4.887, 18.645], [0.573, 8.382, 23.862], [2.812, 6.614, 19.747], [0.061, 8.571, 18.064], [4.125, 8.1, 14.179], [1.021, 5.743, 15.437], [1.573, 1.43, 19.927], [6.848, 6.406, 18.055], [8.22, 6.635, 21.854], [0.248, 6.634, 22.042], [5.822, 4.884, 23.861], [6.841, 4.91, 20.1], [1.242, 10.295, 18.094], [4.385, 4.884, 22.332], [5.82, 1.384, 23.862], [2.967, 3.13, 21.849], [3.012, 1.386, 23.812], [1.604, 4.832, 20.116], [8.218, 3.138, 21.852], [1.834, 5.913, 17.916], [5.5, 10.136, 22.043], [5.603, 1.396, 16.162], [6.644, 10.129, 18.045], [8.367, 10.349, 15.815], [2.598, 1.453, 14.954], [8.093, 6.303, 16.011], [6.476, 3.146, 14.008], [5.816, 5.435, 10.771], [5.924, 5.972, 14.93], [0.891, 1.223, 13.007], [0.493, 8.088, 14.175], [2.155, 6.983, 11.534], [9.619, 6.496, 18.217], [4.202, 10.37, 15.069], [6.957, 2.168, 11.651], [8.429, 4.062, 15.565], [2.252, 3.418, 15.827], [9.688, 2.062, 11.733], [6.825, 1.373, 19.837], [4.047, 3.247, 18.062], [5.388, 0.955, 13.186]]}, "structure_after_r2SCAN": {"cell_angstrom": [10.5, 10.5, 29.0], "elements": "O O O Si O O Si Si O O O O O O Si O O Si Si O O O Si O O Si Si Si Si O O O Si Si O O O O O O O O O Si O Si O O O O O O Si Si Si O Si O Si O Si O O Si O Si Si O O O O O O O Hf O O O Hf O O O Hf O O O O Hf Hf Hf O Hf Hf Hf O Hf Hf O Hf O Hf Hf O O O Hf Hf O O O O O Hf O O O Hf O O O Hf Hf O Hf O Hf Hf O O O O O O O O O Hf O O O O O O O O O La O Pr Pr Pr O Pr La O O La O O La O O O O", "tags": "00101011101100111000011000001111010101111000110011001100011111110000110021212221121112122211212111211121221221111212221222212111111222112222121211111111111111111111", "positions_angstrom": [[1.993, 1.491, 8.73], [4.124, 2.274, 7.333], [3.475, 8.907, 10.048], [9.264, 4.665, 5.809], [8.694, 8.994, 9.928], [5.684, 2.677, 5.302], [4.789, 9.632, 9.387], [3.158, 3.364, 11.279], [8.011, 0.954, 9.852], [8.797, 4.752, 7.364], [8.664, 7.005, 13.529], [0.891, 5.736, 9.508], [2.145, 7.383, 7.794], [10.11, 0.345, 8.486], [8.418, 2.224, 10.765], [1.779, 9.429, 12.167], [3.477, 3.517, 9.636], [0.971, 0.713, 7.723], [4.201, 2.12, 5.728], [4.209, 0.537, 5.365], [8.827, 8.846, 5.819], [2.778, 1.918, 11.723], [8.716, 10.327, 9.011], [0.707, 1.694, 6.44], [6.186, 9.282, 5.798], [2.077, 8.446, 6.561], [9.853, 7.606, 6.129], [4.667, 9.713, 6.186], [6.085, 0.684, 11.638], [4.291, 6.688, 17.943], [7.542, 4.841, 12.188], [0.26, 3.057, 14.218], [0.854, 7.152, 8.758], [1.092, 5.684, 11.124], [7.365, 2.613, 7.433], [5.991, 8.502, 9.692], [4.688, 10.034, 7.775], [7.561, 7.112, 11.196], [5.438, 8.163, 15.901], [0.919, 8.369, 9.839], [3.501, 6.204, 15.419], [10.065, 7.369, 7.755], [2.804, 2.816, 5.155], [7.881, 3.848, 8.35], [5.185, 0.435, 10.282], [9.33, 2.746, 14.894], [1.689, 9.894, 7.165], [1.978, 3.761, 7.432], [1.839, 4.35, 11.58], [6.624, 4.712, 8.881], [3.549, 8.567, 5.885], [7.71, 10.076, 7.822], [4.84, 7.027, 14.815], [2.003, 6.578, 15.959], [2.926, 2.761, 8.3], [8.186, 3.61, 5.136], [1.425, 3.113, 6.046], [6.974, 9.776, 11.791], [8.512, 6.128, 12.204], [10.095, 5.942, 11.748], [7.308, 8.64, 10.679], [8.235, 1.848, 14.061], [9.394, 8.305, 15.91], [2.145, 8.504, 10.928], [9.304, 6.249, 5.392], [7.235, 2.443, 5.81], [7.643, 9.903, 6.211], [7.726, 0.898, 5.52], [8.67, 3.412, 9.684], [4.474, 4.013, 12.018], [0.268, 4.088, 5.476], [0.856, 7.983, 5.577], [8.237, 4.933, 23.327], [9.361, 8.442, 19.567], [1.692, 3.18, 22.951], [10.0, 10.023, 13.867], [8.234, 1.434, 23.323], [0.221, 10.182, 21.566], [9.607, 8.431, 21.852], [4.094, 1.451, 19.549], [6.567, 3.297, 17.688], [0.219, 3.183, 21.564], [5.366, 8.485, 17.958], [9.239, 10.24, 17.702], [9.367, 3.31, 17.989], [2.944, 10.188, 21.368], [4.053, 8.52, 19.678], [1.693, 10.181, 22.953], [1.693, 6.68, 22.947], [6.944, 6.681, 22.955], [4.114, 4.846, 19.724], [2.756, 3.123, 19.22], [4.359, 8.433, 21.85], [2.678, 10.181, 19.121], [2.987, 8.433, 23.319], [7.908, 10.171, 19.243], [8.076, 6.701, 19.266], [6.812, 8.395, 19.408], [6.94, 3.181, 22.952], [1.629, 8.152, 15.998], [7.882, 3.182, 19.301], [0.164, 4.842, 18.262], [0.544, 1.432, 23.379], [4.052, 10.163, 17.584], [2.988, 4.931, 23.318], [9.607, 1.431, 21.852], [0.017, 1.469, 18.021], [5.796, 8.435, 23.38], [5.469, 3.18, 21.562], [1.595, 8.264, 19.025], [9.316, 1.385, 19.702], [9.703, 1.671, 16.085], [5.416, 1.5, 17.76], [2.946, 6.683, 21.364], [1.328, 3.173, 17.546], [5.472, 6.683, 21.565], [4.354, 1.431, 21.852], [0.546, 4.934, 23.377], [9.334, 5.008, 19.797], [8.195, 10.182, 21.368], [6.942, 10.182, 22.952], [9.605, 4.932, 21.852], [8.238, 8.431, 23.325], [5.434, 4.942, 18.179], [0.546, 8.429, 23.378], [2.787, 6.658, 19.27], [0.031, 8.61, 17.625], [4.37, 8.0, 13.628], [0.964, 5.763, 15.04], [1.563, 1.468, 19.452], [6.804, 6.501, 17.634], [8.194, 6.682, 21.369], [0.222, 6.681, 21.558], [5.795, 4.931, 23.376], [6.813, 4.961, 19.632], [1.222, 10.319, 17.629], [4.358, 4.931, 21.848], [5.793, 1.431, 23.378], [2.94, 3.177, 21.364], [2.986, 1.433, 23.327], [1.575, 4.87, 19.652], [8.191, 3.185, 21.368], [1.816, 5.982, 17.468], [5.474, 10.182, 21.559], [5.503, 1.538, 15.723], [6.617, 10.178, 17.557], [8.288, 10.337, 15.37], [2.5, 1.356, 14.682], [8.11, 6.256, 15.681], [6.343, 3.127, 13.866], [5.738, 5.451, 10.71], [5.925, 5.807, 14.668], [0.882, 1.145, 12.797], [0.357, 8.046, 13.821], [2.108, 6.932, 11.526], [9.585, 6.515, 17.763], [4.12, 10.265, 14.744], [6.925, 2.152, 11.559], [8.426, 4.054, 15.215], [2.271, 3.424, 15.371], [9.702, 2.056, 11.615], [6.806, 1.425, 19.353], [4.022, 3.312, 17.587], [5.37, 0.903, 13.048]]}, "notes_on_the_results": {"known_limit": "Where our DFT code holds a lanthanide's 4f shell in the core, it uses pslibrary's PAW files with an added f projector. That projector was set by agreement with VASP, so a repeat in VASP isn't wholly independent. "}, "run_times": ["melt and quench of 2 cells with the learned potential PET-MAD, 64 runs (164 atoms): 2,612 to 6,873 s each on 4 vCPUs (AMD EPYC, Intel Xeon).", "r²SCAN relaxation in our DFT code, 126 runs (164 atoms): 172 to 1,145 s each on 16 vCPUs (AMD EPYC, Intel Xeon).", "HSE06 single point in our DFT code, 4 runs (164 atoms): 485 to 807 s each on 16 vCPUs (AMD EPYC, Intel Xeon)."]}